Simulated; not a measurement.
{"formula": "NiPdB", "space_group": "Fdd2", "property": "plasma frequency and Fermi velocity", "method": {"name": "r²SCAN", "program": "The DFT code and BoltzTraP2 26.3.1", "known_error": "In our tests on 28 metals, its plasma frequencies missed the measured ones by 13% in the median and were mostly too high, most of all in the magnets Fe and FeSn, at 1.7 and 2.6 times the measured."}, "notes": ["BoltzTraP2 interpolated the bands from 1815 irreducible k-points. The sums over the Fermi surface are at 300 K, without spin–orbit coupling. The plasma frequency is Drude's, unscreened. All electrons are taken to have one mean free path λ, which isn't calculated. Correlations that make electrons heavier are left out."], "structure": {"cell": {"a": 8.468, "b": 9.696, "c": 6.308}, "sites": [["Ni", "16b", 0.0197, 0.1258, 0], ["Pd", "16b", 0.0797, 0.1253, 0.5769], ["B", "16b", 0.0596, 0.2307, 0.2739]], "relaxed_in": "r²SCAN", "starting_structure": "a calculated one from the Alexandria database"}, "values": {"plasma_frequency_eV": 3.57, "rms_fermi_velocity_1e5_m_per_s": 3.61, "resistivity_times_mean_free_path_1e-16_ohm_m2": 15.5, "lowest_plasma_frequency_eV": 3.27, "highest_plasma_frequency_eV": 4.04, "resistivity_times_mean_free_path_along_best_axis_1e-16_ohm_m2": 13.6, "resistivity_times_mean_free_path_along_worst_axis_1e-16_ohm_m2": 17.2}, "ground_state": {"method": "r²SCAN", "program": "dft", "energy_above_hull_meV_per_atom": 67, "magnetic_order": "none"}, "notes_on_the_results": {"notes": ["The plasma frequency is 4.04 eV along b, 3.36 along c and 3.27 along a, with a root mean square of 3.57. On their own k-mesh, these sums have 0.41 states per eV and atom at the Fermi level.", "The resistivity times λ is 13.6 × 10⁻¹⁶ Ω m² along b, 16.3 along a and 17.2 along c, with a harmonic mean of 15.5."]}, "run_times": {"this_property": ["r²SCAN single point with band energies, 8 runs (12 atoms, 360 k-points): from 15 s (bands at 106 k-points) to 62 s (bands at 907 k-points) on 16 vCPUs, summing to 4.2 min.", "BoltzTraP2, band interpolation and Boltzmann transport, 4 runs (12 atoms): from 4 s (4 bands, 106 irreducible k-points) to 22 s (5 bands, 1,815 irreducible k-points) on 4 vCPUs (AMD EPYC), summing to 37 s.", "Together these used 69 vCPU-minutes."]}}